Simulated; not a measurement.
{"formula": "K2BaBe2H8", "space_group": "R-3m", "property": "electric field gradients and quadrupole couplings", "method": {"name": "r²SCAN", "program": "dft", "known_error": "In our tests on 74 crystals, 83 quadrupole couplings of various elements lay typically 10% from the measured ones, and within 25% four times in five, though small ones can be far off."}, "notes": ["The gradients are for atoms at rest. Vzz is the tensor's principal value of largest size. A coupling is the size of eQVzz/h, for the isotope's tabulated quadrupole moment Q (Stone, IAEA, INDC(NDS)-0833, 2021). A site's number counts its element's sites in the structure's order.", "Our tests had no ²H.", "The remaining notes are on the crystal's structure and ground state.", "The gap in r²SCAN is typically 20 to 30% too narrow, by our tests."], "structure": {"cell": {"a": 5.239, "c": 21.865}, "sites": [["K", "6c", 0, 0, 0.2042], ["Ba", "3a", 0, 0, 0], ["Be", "6c", 0, 0, 0.4082], ["H", "6c", 0, 0, 0.3407], ["H", "18h", 0.1509, 0.8491, 0.5702]], "relaxed_in": "r²SCAN", "starting_structure": "a calculated one, made by putting other elements into a structure from the Materials Project or the Crystallography Open Database and relaxing it with the learned potential PET-OMat"}, "values": {"sites": {"K": {"Vzz_1e21_V_per_m2": 1.32, "asymmetry": 0.0, "Vzz_axis": "along c (towards a neighbouring H)", "isotope": "39K", "quadrupole_coupling_size_MHz": 1.93, "highest_NQR_line_MHz": 0.965}, "Ba": {"Vzz_1e21_V_per_m2": -5.67, "asymmetry": 0.0, "isotope": "137Ba", "quadrupole_coupling_size_MHz": 32.3, "highest_NQR_line_MHz": 16.2}, "Be": {"Vzz_1e21_V_per_m2": 0.072, "asymmetry": 0.0, "isotope": "9Be", "quadrupole_coupling_size_MHz": 0.092, "highest_NQR_line_MHz": 0.046}, "H1": {"Vzz_1e21_V_per_m2": 0.74, "asymmetry": 0.0, "isotope": "2H", "quadrupole_coupling_size_MHz": 0.051, "highest_NQR_line_MHz": 0.038}, "H2": {"Vzz_1e21_V_per_m2": 0.78, "asymmetry": 0.03, "isotope": "2H", "quadrupole_coupling_size_MHz": 0.054, "highest_NQR_line_MHz": 0.041}}}, "ground_state": {"method": "r²SCAN", "program": "dft", "energy_above_hull_meV_per_atom": 13, "magnetic_order": "none"}, "run_times": {"this_property": ["r²SCAN single point with electric field gradients (13 atoms, 196 k-points): 4 s on 4 vCPUs (AMD EPYC)."]}}